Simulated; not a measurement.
{"material": "I4/mmm MoSi₂(001) on I4/mcm TiSb₂(101)", "family": "joints between two conductors", "design": {"substrate": "TiSb2", "film": "MoSi2", "fit": 1}, "method": "One abrupt interface between two stoichiometric slabs in vacuum, at 0 K, with the film strained to the substrate. Indices are on the axes of each space group's standard setting. Each crystal was relaxed beforehand in r²SCAN+rVV10 in VASP. The learned potential PET-MAD ranked its faces and endings, and with D3 chose the arrangement, and but for magnetic metals and some other magnets set the film's thinning and inner displacements and each slab's far face, which DFT holds as they are. r²SCAN+rVV10 in our DFT code (PAW, 480 eV, dipole correction) relaxed up to 6 Å on each side of the interface, and the same atoms of each slab alone, for up to three pairs of endings. The values are those of the pair with the highest work of separation less the cost of its two cuts, which is the potential's less what the bare slabs gain in DFT.", "check_against_measurements": {"summary": "The works were compared with published values for 30 pairs. The 6 pairs of solid elements, whose values rest on estimated surface energies, were 0.27 J/m² off (root mean square), but the 24 of a metal on a carbide, nitride or boride, mostly measured as liquid drops and then raised by 28% (the median by which the solid metals' calculated surface energies exceed their liquids' measured surface tensions), were 1.3 J/m² too high on average, and their differences hardly beat predicting none (1.15 against 1.26 J/m²). The work functions of 41 faces, nearly all of elements, were 0.31 eV off, and 0.11 eV too low on average. Works between other compounds, and the distance, are unchecked. About a fifth of the library was added after this comparison: most of its magnets, ordered alloys and semimetals, every crystal of over 24 atoms, and those with Pr, Nd or a noble gas.", "properties": {"work of separation": {"bar": "missed, with an error in a change of 1.18 J/m², against a bar of 0.45 and 1.44 for predicting no change", "least_change_taken_as_resolved": "1.45 J/m²"}, "contact potential": {"bar": "missed, with an error in a change of 0.41 eV, against a bar of 0.30 and 0.82 for predicting no change", "least_change_taken_as_resolved": "0.45 eV"}}}, "warnings": ["Nothing tests how far the two crystals would react in time, or whether this interface could be grown. Other faces, endings or oxygen contents can give very different values."], "substrate": {"formula": "TiSb2", "space_group": "I4/mcm", "lattice_lengths_A": [6.677, 6.677, 5.785], "face": "(101)", "cells_in_the_ending": 1, "outer_planes_before_relaxing": "Sb, Ti at 0.4 Å, Sb at 0.9 Å, Sb at 2.2 Å", "on_the_relaxed_bare_face": "each element's outermost atom lies at a depth of 0.0 Å for Sb and 0.5 Å for Ti", "bare_work_function_eV": 4.33}, "film": {"formula": "MoSi2", "space_group": "I4/mmm", "lattice_lengths_A": [3.198, 3.198, 7.817], "face": "(001)", "cells_in_the_ending": 1, "outer_planes_before_relaxing": "Si, Mo at 1.3 Å, Si at 2.6 Å", "on_the_relaxed_bare_face": "each element's outermost atom lies at a depth of 0.0 Å for Si and 1.3 Å for Mo", "note": "The lattice lengths are the unstrained crystal's, and the bare levels the strained film's.", "bare_work_function_eV": 4.64}, "fit": "12 cells of MoSi₂(001) on 4 of TiSb₂(101), with [1-10] along [10-1], in 118.0 Å² and 180 atoms; the film is strained by −1.6% and −2.3% in the plane and +1.0% along its normal", "values": {"work_of_separation_J_per_m2": 2.14, "shortest_distance_across_A": 2.44, "contact_potential_eV": 0.3}, "standard_errors": {}, "definitions": {"work_of_separation_J_per_m2": "The energy to part the interface into two relaxed slabs, with the film still strained.", "shortest_distance_across_A": "The shortest distance between an atom of the substrate and one of the film.", "contact_potential_eV": "The film's work function less the substrate's, on the bare faces that join."}, "search": ["the learned potential PET-MAD, with D3's dispersion, relaxed 32 placings, and has a work of separation of 2.04 J/m² for this one", "TiSb₂ ends, before relaxing and in one cell of its face, in Sb, Ti at 0.4 Å, Sb at 0.9 Å, Sb at 2.2 Å", "MoSi₂ ends, before relaxing and in one cell of its face, in Si, Mo at 1.3 Å, Si at 2.6 Å"], "other_endings": [], "bonding": "shortest distance across 2.44 Å (Si–Sb, the film's atom first); contacts within 1.17 times their covalent radii and 0.7 Å of both atoms' shortest: Si–Sb 8.5 per nm² at 2.44–2.85 Å, Si–Ti 6.8 per nm² at 2.48–2.85 Å, Mo–Sb 0.8 per nm² at 3.07 Å", "structure": {"cell_A": [[7.048, 5.327, 0.0], [-8.053, 10.654, 0.0], [0.0, 0.0, 38.4]], "symbols": "Sb Ti Sb Sb Ti Sb Sb Ti Sb Sb Ti Sb Sb Ti Sb Sb Ti Sb Sb Ti Sb Sb Ti Sb Sb Ti Sb Sb Ti Sb Sb Ti Sb Sb Ti Sb Sb Ti Sb Sb Ti Sb Sb Ti Sb Sb Ti Sb Sb Ti Sb Sb Ti Sb Sb Ti Sb Sb Ti Sb Sb Ti Sb Sb Ti Sb Sb Ti Sb Sb Ti Sb Si Mo Si Si Mo Si Si Mo Si Si Mo Si Si Mo Si Si Mo Si Si Mo Si Si Mo Si Si Mo Si Si Mo Si Si Mo Si Si Mo Si Si Mo Si Si Mo Si Si Mo Si Si Mo Si Si Mo Si Si Mo Si Si Mo Si Si Mo Si Si Mo Si Si Mo Si Si Mo Si Si Mo Si Si Mo Si Si Mo Si Si Mo Si Si Mo Si Si Mo Si Si Mo Si Si Mo Si Si Mo Si Si Mo Si Si Mo Si Si Mo Si Si Mo Si", "substrate_atoms": 72, "positions_from_the_learned_potential_A": [[0.06, 5.63, 7.29], [-2.78, 6.15, 7.79], [-1.42, 8.7, 7.94], [1.23, 8.11, 9.24], [2.79, 10.5, 9.9], [-1.49, 5.93, 10.3], [-1.5, 8.5, 11.6], [1.26, 9.31, 12.01], [1.3, 6.44, 12.46], [-1.79, 5.74, 13.79], [-0.25, 8.2, 14.24], [2.52, 8.99, 14.63], [0.99, 6.2, 15.96], [-1.8, 7.02, 16.38], [-0.24, 9.44, 17.0], [2.37, 8.76, 18.14], [-3.15, 5.8, 18.69], [-0.39, 6.71, 18.83], [1.57, 10.96, 7.29], [-1.27, 11.47, 7.79], [0.09, 14.03, 7.94], [-4.31, 8.11, 9.24], [-2.75, 10.5, 9.9], [0.02, 11.26, 10.3], [0.01, 13.83, 11.6], [-4.27, 9.31, 12.01], [-4.24, 6.44, 12.46], [-0.28, 11.07, 13.79], [-5.79, 8.16, 14.24], [-3.01, 8.99, 14.64], [-4.52, 6.18, 15.99], [-0.27, 12.32, 16.44], [-5.77, 9.42, 16.86], [-3.29, 8.78, 18.19], [-1.81, 11.23, 18.76], [1.17, 12.2, 18.96], [-3.96, 10.96, 7.29], [-6.81, 11.47, 7.79], [2.61, 3.37, 7.94], [-2.8, 13.44, 9.24], [6.82, 5.17, 9.9], [-5.52, 11.26, 10.3], [2.53, 3.17, 11.6], [-2.76, 14.64, 12.01], [-2.73, 11.76, 12.46], [-5.82, 11.07, 13.79], [3.78, 2.86, 14.21], [-1.51, 14.28, 14.66], [-3.0, 11.55, 15.97], [-5.83, 12.33, 16.3], [3.78, 4.1, 16.86], [-1.89, 14.06, 18.41], [-7.24, 11.03, 18.7], [-4.55, 12.03, 18.67], [5.6, 5.63, 7.29], [2.75, 6.15, 7.79], [4.12, 8.7, 7.94], [-0.28, 2.78, 9.24], [1.28, 5.17, 9.9], [4.05, 5.93, 10.3], [4.04, 8.5, 11.6], [-0.25, 3.99, 12.01], [-0.21, 1.11, 12.46], [3.74, 5.74, 13.79], [-1.76, 2.86, 14.22], [1.02, 3.67, 14.61], [-0.48, 0.86, 15.9], [3.73, 7.02, 16.31], [-1.72, 4.06, 16.9], [0.85, 3.4, 18.11], [2.28, 5.92, 18.68], [5.16, 6.6, 18.6], [2.75, 10.83, 31.11], [4.09, 9.06, 29.83], [2.74, 10.83, 28.58], [1.4, 12.61, 27.26], [2.74, 10.83, 25.97], [4.08, 9.06, 24.69], [2.73, 10.85, 23.39], [4.07, 9.07, 22.15], [2.68, 10.74, 20.84], [-3.88, 8.61, 31.11], [-2.54, 6.84, 29.83], [-3.88, 8.61, 28.58], [-5.23, 10.39, 27.26], [-3.89, 8.61, 25.97], [-2.55, 6.84, 24.68], [-3.91, 8.62, 23.36], [-2.58, 6.84, 22.08], [-3.84, 8.63, 20.79], [-0.78, 8.17, 31.11], [0.56, 6.39, 29.83], [-0.78, 8.17, 28.58], [-2.13, 9.95, 27.26], [-0.79, 8.17, 25.97], [0.56, 6.39, 24.67], [-0.79, 8.13, 23.38], [0.56, 6.38, 22.08], [-0.78, 8.26, 20.83], [-0.36, 11.28, 31.11], [0.98, 9.5, 29.83], [-0.36, 11.28, 28.58], [-1.71, 13.05, 27.26], [-0.37, 11.28, 25.97], [0.98, 9.49, 24.69], [-0.35, 11.27, 23.38], [0.99, 9.46, 22.17], [-0.32, 11.09, 20.83], [0.06, 14.38, 31.11], [1.4, 12.61, 29.83], [0.06, 14.38, 28.58], [6.77, 5.51, 27.26], [0.05, 14.38, 25.97], [1.39, 12.62, 24.67], [0.05, 14.39, 23.33], [1.37, 12.63, 22.03], [0.01, 14.48, 20.7], [1.49, 1.51, 31.11], [-5.23, 10.39, 29.83], [1.48, 1.51, 28.58], [0.14, 3.29, 27.26], [1.48, 1.51, 25.97], [-5.24, 10.39, 24.67], [1.48, 1.52, 23.37], [-5.24, 10.39, 22.08], [1.42, 1.63, 20.8], [-3.46, 11.72, 31.11], [-2.12, 9.95, 29.83], [-3.46, 11.72, 28.58], [3.24, 2.84, 27.26], [-3.47, 11.72, 25.97], [-2.12, 9.93, 24.68], [-3.47, 11.71, 23.4], [-2.12, 9.93, 22.12], [-3.4, 11.67, 20.91], [5.01, 4.17, 31.11], [-1.7, 13.05, 29.83], [5.01, 4.17, 28.58], [3.66, 5.95, 27.26], [5.0, 4.17, 25.97], [-1.7, 13.06, 24.67], [5.02, 4.18, 23.34], [-1.68, 13.03, 22.08], [5.05, 4.16, 20.78], [5.43, 7.28, 31.11], [6.77, 5.51, 29.83], [5.43, 7.28, 28.58], [4.08, 9.06, 27.26], [5.42, 7.28, 25.97], [6.77, 5.51, 24.67], [5.41, 7.28, 23.4], [6.76, 5.53, 22.11], [5.46, 7.41, 20.93], [-1.2, 5.06, 31.11], [0.14, 3.29, 29.83], [-1.2, 5.06, 28.58], [-2.55, 6.84, 27.26], [-1.21, 5.06, 25.97], [0.14, 3.3, 24.68], [-1.21, 5.09, 23.37], [0.13, 3.33, 22.15], [-1.28, 5.01, 20.77], [1.91, 4.62, 31.11], [3.25, 2.84, 29.83], [1.9, 4.62, 28.58], [0.56, 6.39, 27.26], [1.9, 4.62, 25.97], [3.25, 2.85, 24.68], [1.92, 4.63, 23.36], [3.26, 2.83, 22.1], [1.9, 4.5, 20.76], [2.33, 7.73, 31.11], [3.67, 5.95, 29.83], [2.32, 7.73, 28.58], [0.98, 9.5, 27.26], [2.32, 7.73, 25.97], [3.66, 5.94, 24.67], [2.33, 7.69, 23.37], [3.67, 5.94, 22.05], [2.34, 7.78, 20.76]], "relaxed_positions_A": [[0.06, 5.63, 7.29], [-2.78, 6.15, 7.79], [-1.42, 8.7, 7.94], [1.23, 8.11, 9.24], [2.79, 10.5, 9.9], [-1.49, 5.93, 10.3], [-1.5, 8.5, 11.6], [1.26, 9.31, 12.01], [1.3, 6.44, 12.46], [-1.79, 5.74, 13.79], [-0.25, 8.21, 14.22], [2.53, 9.02, 14.63], [1.01, 6.22, 15.95], [-1.77, 7.06, 16.37], [-0.2, 9.48, 16.92], [2.37, 8.8, 18.13], [-3.11, 5.83, 18.71], [-0.39, 6.82, 18.81], [1.57, 10.96, 7.29], [-1.27, 11.47, 7.79], [0.09, 14.03, 7.94], [-4.31, 8.11, 9.24], [-2.75, 10.5, 9.9], [0.02, 11.26, 10.3], [0.01, 13.83, 11.6], [-4.27, 9.31, 12.01], [-4.24, 6.44, 12.46], [-0.28, 11.07, 13.79], [-5.78, 8.18, 14.23], [-3.0, 9.03, 14.64], [-4.51, 6.22, 16.02], [-0.22, 12.37, 16.43], [-5.75, 9.45, 16.87], [-3.26, 8.83, 18.19], [-1.77, 11.26, 18.74], [1.15, 12.3, 18.98], [-3.96, 10.96, 7.29], [-6.81, 11.47, 7.79], [2.61, 3.37, 7.94], [-2.8, 13.44, 9.24], [6.82, 5.17, 9.9], [-5.52, 11.26, 10.3], [2.53, 3.17, 11.6], [-2.76, 14.64, 12.01], [-2.73, 11.76, 12.46], [-5.82, 11.07, 13.79], [3.78, 2.86, 14.21], [-1.51, 14.3, 14.65], [-3.01, 11.57, 16.03], [-5.79, 12.36, 16.36], [3.8, 4.12, 16.81], [-1.87, 14.05, 18.35], [-7.3, 11.06, 18.7], [-4.7, 12.29, 18.95], [5.6, 5.63, 7.29], [2.75, 6.15, 7.79], [4.12, 8.7, 7.94], [-0.28, 2.78, 9.24], [1.28, 5.17, 9.9], [4.05, 5.93, 10.3], [4.04, 8.5, 11.6], [-0.25, 3.99, 12.01], [-0.21, 1.11, 12.46], [3.74, 5.74, 13.79], [-1.76, 2.87, 14.21], [1.02, 3.68, 14.63], [-0.48, 0.89, 15.93], [3.76, 7.04, 16.31], [-1.73, 4.08, 16.89], [0.78, 3.45, 18.15], [2.26, 5.98, 18.68], [5.04, 6.54, 18.71], [2.78, 10.84, 31.14], [4.12, 9.06, 29.86], [2.78, 10.84, 28.61], [1.43, 12.61, 27.3], [2.78, 10.84, 26.01], [4.11, 9.07, 24.69], [2.77, 10.87, 23.38], [4.1, 9.09, 22.13], [2.68, 10.74, 20.81], [-3.85, 8.62, 31.14], [-2.51, 6.84, 29.86], [-3.85, 8.62, 28.61], [-5.19, 10.39, 27.3], [-3.85, 8.62, 26.01], [-2.52, 6.85, 24.68], [-3.88, 8.62, 23.36], [-2.55, 6.83, 22.05], [-3.81, 8.62, 20.78], [-0.74, 8.17, 31.14], [0.6, 6.4, 29.86], [-0.74, 8.17, 28.61], [-2.09, 9.95, 27.3], [-0.75, 8.17, 26.01], [0.6, 6.39, 24.68], [-0.77, 8.11, 23.38], [0.61, 6.38, 22.05], [-0.71, 8.31, 20.81], [-0.32, 11.28, 31.14], [1.02, 9.51, 29.86], [-0.32, 11.28, 28.61], [-1.67, 13.06, 27.3], [-0.33, 11.28, 26.01], [1.02, 9.5, 24.7], [-0.32, 11.28, 23.39], [1.02, 9.47, 22.17], [-0.3, 11.08, 20.81], [0.1, 14.39, 31.14], [1.44, 12.61, 29.86], [0.1, 14.39, 28.61], [6.8, 5.51, 27.3], [0.09, 14.39, 26.01], [1.42, 12.62, 24.68], [0.09, 14.4, 23.33], [1.39, 12.63, 22.03], [0.03, 14.46, 20.65], [1.52, 1.52, 31.14], [-5.19, 10.39, 29.86], [1.52, 1.52, 28.61], [0.17, 3.29, 27.3], [1.52, 1.52, 26.01], [-5.2, 10.39, 24.67], [1.53, 1.53, 23.35], [-5.2, 10.41, 22.04], [1.33, 1.67, 20.77], [-3.43, 11.73, 31.14], [-2.09, 9.95, 29.86], [-3.43, 11.73, 28.61], [3.28, 2.85, 27.3], [-3.43, 11.73, 26.01], [-2.09, 9.94, 24.69], [-3.43, 11.72, 23.38], [-2.07, 9.92, 22.13], [-3.28, 11.61, 20.87], [5.05, 4.18, 31.14], [-1.67, 13.06, 29.86], [5.04, 4.18, 28.61], [3.7, 5.96, 27.3], [5.04, 4.18, 26.01], [-1.67, 13.06, 24.67], [5.05, 4.18, 23.32], [-1.64, 13.02, 22.07], [5.12, 4.16, 20.73], [5.47, 7.29, 31.14], [6.81, 5.51, 29.86], [5.46, 7.29, 28.61], [4.12, 9.06, 27.3], [5.46, 7.29, 26.01], [6.81, 5.51, 24.68], [5.44, 7.28, 23.39], [6.81, 5.54, 22.07], [5.53, 7.48, 20.91], [-1.16, 5.07, 31.14], [0.18, 3.29, 29.86], [-1.16, 5.07, 28.61], [-2.51, 6.84, 27.3], [-1.17, 5.07, 26.01], [0.18, 3.3, 24.69], [-1.18, 5.11, 23.37], [0.17, 3.36, 22.16], [-1.25, 5.03, 20.73], [1.94, 4.62, 31.14], [3.28, 2.85, 29.86], [1.94, 4.62, 28.61], [0.59, 6.4, 27.3], [1.94, 4.62, 26.01], [3.28, 2.85, 24.67], [1.99, 4.65, 23.33], [3.3, 2.81, 21.99], [1.91, 4.54, 20.73], [2.36, 7.73, 31.14], [3.7, 5.96, 29.86], [2.36, 7.73, 28.61], [1.01, 9.51, 27.3], [2.36, 7.73, 26.01], [3.7, 5.95, 24.67], [2.37, 7.7, 23.37], [3.71, 5.96, 22.01], [2.33, 7.82, 20.75]], "largest_force_eV_per_A": 0.017}, "run_times": ["structure search with the learned potential PET-MAD and D3 (180 atoms): 236 s on 16 vCPUs (AMD EPYC).", "r²SCAN+rVV10 relaxation of a slab in our DFT code, 3 runs (72 to 180 atoms): 64 to 554 s each on 16 vCPUs (AMD EPYC, Intel Xeon).", "r²SCAN+rVV10 single point of a slab in our DFT code (180 atoms): 481 s on 60 vCPUs (Intel Xeon).", "r²SCAN+rVV10 single point of a slab in our DFT code, 2 runs (72 to 108 atoms): 98 to 102 s each on 16 vCPUs (AMD EPYC)."]}